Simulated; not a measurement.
{"formula": "AgMnS2", "space_group": "P-1", "property": "magnetic ground state among collinear orders", "method": {"name": "r²SCAN", "program": "dft", "known_error": "On insulators without a U in our tests, it told rightly whether a magnet has a net moment or is an antiferromagnet in 124 of 135, missed measured ordered moments by 0.4 μB on average, and gave an order to 9 of 22 that really have none. Its competing phases and elements may have used any of our builds. Put on one zero, their energies agreed within 0.13 meV per atom in nine of ten, but about one magnetic run in fifty ended in another state."}, "notes": ["The moments are spins alone, and a site's is that within a sphere whose radius is about 0.4 of its atom's shortest bond.", "The crystal's structure is within 0.1 Å of space group C2/m."], "caution": "Some of these results are doubtful; see the notes after them.", "structure": {"cell": {"a": 3.414, "b": 3.767, "c": 6.61, "alpha": 98.46, "beta": 90.56, "gamma": 116.89}, "sites": [["Ag", "1a", 0, 0, 0], ["Mn", "1f", 0.5, 0, 0.5], ["S", "2i", 0.1759, 0.3473, 0.7056]], "relaxed_in": "r²SCAN", "starting_structure": "a calculated one from the Alexandria database"}, "values": {"magnetic_order": "antiferromagnetic", "kind_of_order_is_decided_in_this_method": true, "net_moment_μB_per_formula_unit": 0.0, "site_moments_μB": {"Mn": [3.67, -3.67]}, "list_of_orders": [{"order": "the ground state's order (spins opposed in all of the Mn–Mn pairs at 3.41 Å, half at 3.77 Å, all at 6.61 Å, none at 7.08 Å and all at 7.11 Å)", "energy_meV_per_magnetic_atom": -33}, {"order": "spins opposed in all of the Mn–Mn pairs at 3.41 Å, half at 3.77 Å, all at 6.61 Å, all at 7.08 Å and none at 7.11 Å", "energy_meV_per_magnetic_atom": -32}, {"order": "spins opposed in all of the Mn–Mn pairs at 3.41 Å, half at 3.77 Å, none at 6.61 Å, all at 7.08 Å and none at 7.11 Å", "energy_meV_per_magnetic_atom": -30}, {"order": "spins opposed in all of the Mn–Mn pairs at 3.41 Å, half at 3.77 Å, none at 6.61 Å, none at 7.08 Å and all at 7.11 Å", "energy_meV_per_magnetic_atom": -28}, {"order": "parallel spins", "energy_meV_per_magnetic_atom": 0}]}, "ground_state": {"method": "r²SCAN", "program": "dft", "energy_above_hull_meV_per_atom": 2}, "notes_on_the_results": {"notes": ["By their coarse meshes of k-points, the list's energies can be several meV off.", "The crystal's relaxation began in space group C2/m with 4 atoms in the primitive cell, and didn't keep that symmetry.", "Spins are opposed in all of the Mn–Mn pairs at 3.41 Å and in half at 3.77 Å. The spins form alternating (1 0 −1) layers, 2.8 Å apart.", "This is the lowest state found from 22 collinear starts. The list's distances and energies, per Mn, are from rougher runs with fewer k-points, on one structure close to the final one. With the two compared states relaxed and with the full k-points, this state lies 30 meV per Mn below parallel spins. The list leaves out further states, from −22 up. In the list, the state at 0 is a metal.", "Calculated moments can open a gap as narrow as this crystal's in one that is really a metal, as r²SCAN's do in TaSe₂, though a real gap may also be wider."]}}